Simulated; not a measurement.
{"formula": "Sr4CrN4", "space_group": "Pnma", "property": "Bader charges", "method": {"name": "r²SCAN, with Bader's analysis of the density", "program": "our DFT code", "known_error": "In our tests on over 100 crystals, our DFT code's and VASP's mean charges of an element differed by 0.01 e in the median, and by about 0.3 e at most, in perchlorates, where our DFT code's match a calculation with all the electrons."}, "notes": ["Sites are numbered by element in the order of the structure's list, and are given only where an element's atoms differ by 0.05 e or more.", "A Bader charge is not an oxidation state: in a salt it's usually smaller, and in an alloy it also counts how the atoms share the space.", "Our own script averages the atoms' charges, and gives any maximum of the density on a bond between two like atoms of a non-metal or metalloid to those atoms.", "The remaining notes are on the crystal's structure and ground state.", "The gap in r²SCAN is typically 20 to 30% too narrow, by our tests."], "values": {"mean_charges_e": {"Sr": 1.43, "Cr": 1.1, "N": -1.71}, "charges_of_unlike_sites_e": {"Sr1": 1.44, "Sr2": 1.43, "Sr3": 1.4, "Sr4": 1.46, "N1": -2.0, "N2": -1.61, "N3": -1.66, "N4": -1.55}, "mean_basin_volumes_Å3": {"Sr": 19.5, "Cr": 15.1, "N": 21.0}}, "structure": {"cell": {"a": 11.714, "b": 5.232, "c": 11.58}, "sites": [["Sr", "4c", 0.0544, 0.25, 0.1112], ["Sr", "4c", 0.2244, 0.25, 0.4774], ["Sr", "4c", 0.3639, 0.25, 0.1641], ["Sr", "4c", 0.4101, 0.25, 0.8159], ["Cr", "4c", 0.1354, 0.25, 0.8534], ["N", "4c", 0.0698, 0.25, 0.3335], ["N", "4c", 0.1726, 0.25, 0.7098], ["N", "4c", 0.2331, 0.25, 0.9667], ["N", "4c", 0.4959, 0.25, 0.6094]], "relaxed_in": "r²SCAN", "starting_structure": "a calculated one from the Materials Project"}, "ground_state": {"method": "r²SCAN", "program": "our DFT code", "energy_above_hull_meV_per_atom": 78, "magnetic_order": "none"}, "run_times": {"this_property": ["Our DFT code, r²SCAN single point with Bader charges (36 atoms, 72 k-points): 24 s on 16 vCPUs (AMD EPYC)."]}}